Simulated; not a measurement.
{"title": "Selective deposition: a molecule's loss from a full layer of NMe₃ [trimethylamine] on bare Mo(110), by H₂ [hydrogen]", "notation": "A star marks what is bound to the surface. Where an atom or a bond is called the face's, it may be the layer's.", "scope": "Only a few sorts of loss were searched, and “the by-product” is whatever leaves the layer. The co-reactant has to react within the layer. Any that splits elsewhere on the metal and diffuses in is left out. No other isomer of what leaves was searched.", "series": [{"series": "Selective deposition: a molecule's loss from a layer of NMe₃ [trimethylamine] on each surface, by H₂ [hydrogen]", "what_changes": "the surface"}, {"series": "Selective deposition: a molecule's loss from a layer of each inhibitor on bare Mo(110), by H₂ [hydrogen]", "what_changes": "the inhibitor"}, {"series": "Selective deposition: a molecule's loss from a layer of NMe₃ [trimethylamine] on bare Mo(110), by each co-reactant", "what_changes": "the co-reactant"}], "method": {"slab": "The slab was cut from the bulk crystal, with 4 atomic layers. The lowest 2 are held at the bulk's places. Its pattern was then repeated in a wider cell. It carries a layer of C₃H₈N from NMe₃, held by N–Mo and C–Mo bonds (NMe₃ → C₃H₈N* + ½ H₂), with 5 in the cell, or 3.3 per nm². Learned potentials proposed that packing, and it's full by our own criterion. For each sort of loss up to three molecules were tried, from the half that the potential finds better held (or the nearest pairs, for a disulfide), and the easiest is given. A weaker one may go sooner, and the last ones later. For this record DFT relaxed all but the 44 held atoms of the slab's 148 (Mo₈₈C₁₅H₄₀N₅), in a periodic cell of 12.96 by 13.34 Å at 117° (1.54 nm²) that is 27.5 Å high.", "dft": "Plane-wave PAW DFT, with a cutoff of 510 eV (around which the plane waves fade out), a 2×2 mesh of k-points shifted from Γ by 0.5 and 0.5 of a step, Gaussian smearing of 0.2 eV and a dipole correction. Each gas is one molecule in a box, at the same cutoff. Structures were converged on r²SCAN+rVV10's own forces, to 0.03 eV/Å unless a doubt says otherwise, by our optimiser, in which a learned potential only chooses the next point. Each energy is then a single point with a search for lower electronic states, magnetic ones included. The values in optB88-vdW, rev-vdW-DF2 and RPBE are such single points on r²SCAN+rVV10's structures, and not those methods' own minima or saddles. RPBE has no dispersion term, so can put a state that dispersion binds, as it does a large adsorbed molecule, far too high.", "search_for_poses": "The bound state is the lowest unreacted one that the searches for reactions met, so only places near the reacting sites were tried.", "search_for_reactions": "The sorts of reaction were chosen by rule, from the molecule's groups and the face's sites. Each was searched with the potential PET-MAD (PET-MAD-S 1.6, learned from r²SCAN without spin), with D3(BJ) added, from many docked starts at a few sites of each kind, by climbing from half-made bonds and by driving them. DFT followed the likeliest paths of the likeliest sorts, going by their tops and by how firmly their products are held. A product is its own path's, and a lower one may lie at another site. A saddle has a negative curvature in DFT, and was followed down on both sides. No barrier was searched for between the gas, the bound state and a path's own start. A lower path, or another reaction altogether, may exist.", "warnings": "The optimiser's points go through the program's interface for dynamics, which can warn of a trajectory's energy whenever the search jumps to an unrelated structure. A real change of electronic state at a given structure shows against its single point, and is then listed as a doubt.", "states": "All of these are r²SCAN+rVV10's, unless a key names another method. An atom's number is its place in the cell, and a bonded neighbour is any atom within about 1.3 times the sum of the covalent radii, which at a saddle can be a mere contact. Energies count from the surface before the step, with any arriving gas far away. An imaginary wavenumber is from DFT's curvature along a direction that the optimiser's model gave, so its size is a lower limit. Where a molecule has no bound empty level, its LUMO is a state of its box. A d band's centre is taken from 10 eV below the Fermi level to 5 eV above. The dipole is the whole cell's, and is positive where its positive end is on top. Lists of vibrations hold the other atoms still, and so can give a smaller imaginary one. Positions are those of the molecule and the atoms that hold it, with the vacuum along +z."}, "known_errors": ["This method's transition states missed our check against measurements: r²SCAN+rVV10 put 18 of 19, mostly of small molecules on silicon and metals, lower against the gas than experiments do, and was off by 0.38 eV on average (76% of their mean size, or 3.7 decades in a rate at 250 °C), and rev-vdW-DF2 by 0.30 eV (59%). A second check judged r²SCAN+rVV10's mean errors by pass marks that we fixed beforehand. Its measurements are mostly of small molecules, and its desorptions mostly of weakly bound ones, near 200 K. The 55 free-energy barriers to desorption from metals were 22% off, mostly too high, which passes, but is no better than guessing one value for all (rev-vdW-DF2 was 30% off, mostly too low, and misses). Without Au and Ag r²SCAN+rVV10's error is 32%, which would miss. The 31 on bare oxides and graphite were 18% off, which passes (rev-vdW-DF2 was 29% off, and misses). The 20 prefactors of desorption were 1.5 decades off, mostly too high, which only just passes, but is no better than guessing one value for all. The 16 free-energy barriers to a first reaction on metals were 26% off, mostly too low, which misses (rev-vdW-DF2 was 26% off, mostly too low, and misses). The 14 free-energy barriers to a layer's decomposition on metals were 51% off, mostly too high, which misses, and is no better than guessing one value for all (rev-vdW-DF2 was 50% off, and misses). The worst was four times too high, in a perfect layer that left its fragments no free site, and 3 more layers gave no value. The 10 chances that a precursor reacts at a collision were 4.2 decades off, too high in 8, which misses, and is no better than guessing one value for all (rev-vdW-DF2 was 4.0 decades off, too high in 8, and misses). About half of those references are our estimates from the dose that saturates a face, whereas the calculation is for its best site. The 12 chances that H₂ or CH₄ reacts at a collision with a metal were 1.6 decades off, too high in 12, which passes (rev-vdW-DF2 was 1.0 decades off, too high in 10, and passes). The 43 full layers' densities were 27% off, which misses. On metals the outcome was right for 42 of 43 molecules that react on heating, and 18 of 27 that leave whole, which misses. Another 5 of its slowest cases hadn't ended. No rate was checked for a precursor of Mo, Ru or Hf, on a native oxide, or for any precursor on a layer.", "Outside the rates, energies are electronic ones, extrapolated to no smearing, with no zero-point, thermal or entropy terms and no spin–orbit coupling. They hold for this slab and coverage, and the slab's size wasn't varied for this case.", "The layer is one small, perfect patch, and its neighbours' rearranging adds noise to every energy. A molecule beside a gap, a step or an earlier loss may go much sooner. One that has made further bonds to the face or to its neighbours, which this layer leaves out, may go much later.", "These are calculated steps on ideal slabs, and no forecast of whether or where a film grows, even where the methods agree. A rule that we built on such steps called 22 of 50 published cases of selective deposition rightly (44%), where always saying “no selectivity” gets 25."], "doubts": ["Some of these results are doubtful; see the notes after them."], "binding": {"value": {"quantity": "adsorption energy, which is negative where it binds. With its sign turned it's the barrier to desorption, if none lies in the way of adsorption", "eV": {"r²SCAN+rVV10": -0.1, "optB88-vdW": -0.13, "rev-vdW-DF2": -0.11, "RPBE": 0.01}, "agreement": "The slab's 3 methods with dispersion agree on the sign, and span 0.03 eV, or 30% of r²SCAN+rVV10's value."}, "held_by": "no bond or hydrogen bond, going by distances", "shortest_distances_Å": {"its H to the face's H": 2.67}, "states": {"the surface alone": {"bonded_neighbours_Å": {"Mo73": "10 Mo at 2.65 to 3.15", "H121": "C115 1.09"}, "bader_charges_e": {"Mo73": -0.08, "H121": 0.03}, "work_function_eV": 2.33, "d_band_centres_from_the_fermi_level_eV": {"Mo73": -0.35}, "dipole_e_Å": 2.15}, "the free molecule": {"bonded_neighbours_Å": {"H149": "H150 0.74"}, "bader_charges_e": {"H149": 0.0}, "homo_lumo_gap_eV": {"r²SCAN+rVV10": 10.91}}, "the bound molecule": {"bonded_neighbours_Å": {"Mo73": "10 Mo at 2.65 to 3.15", "H121": "C115 1.09", "H149": "H150 0.75"}, "bader_charges_e": {"Mo73": -0.07, "H121": 0.03, "H149": 0.02, "sum over the atoms from the gas": -0.03}, "work_function_eV": 2.34, "dipole_e_Å": 2.14}}, "vibrations": {"method": "r²SCAN+rVV10, harmonic, with imaginary wavenumbers written as negative", "moving_atoms": "H2", "zero_point_energy_less_the_reactants_eV": 0.06, "wavenumbers_per_cm": [4287, 359, 315, 131, 130, 108]}, "positions_Å": "Mo73 1.13 8.05 12.59; C115 -0.11 9.48 15.89; H121 0.66 9.02 15.26; H149 2.38 7.11 15.99; H150 2.41 7.09 16.74"}, "reactions": [{"sort": "the group's replacement by the co-reactant", "equation": "C₃H₈N* + H₂ → NMe₃ + H*", "reacting_bonds": {"where_the_path's_search_began": "at a Mo atom bonded to ten Mo, for the second molecule that was tried", "bonds_to_form": ["H150–C101"], "bonds_to_break": ["H149–H150"], "pairs_that_the_search_drew_together": ["H149–Mo69"], "bonds_free_to_break_or_stay": ["C101–Mo86", "C101–Mo87", "N102–Mo68"]}, "outcome": "Two saddles were found on the path.", "doubts": ["Some of these results are doubtful; see the notes after them."], "values": [{"quantity": "barrier, from the bound molecule to the highest saddle", "eV": {"r²SCAN+rVV10": 0.22, "optB88-vdW": 0.41, "rev-vdW-DF2": 0.27, "RPBE": 0.45}, "agreement": "The slab's 3 methods with dispersion span 0.19 eV, or 86% of r²SCAN+rVV10's value."}, {"quantity": "energy of the highest saddle, from the reactants apart", "eV": {"r²SCAN+rVV10": 0.11, "optB88-vdW": 0.27, "rev-vdW-DF2": 0.17, "RPBE": 0.47}, "agreement": "The slab's 3 methods with dispersion agree on the sign, and span 0.16 eV, or 145% of r²SCAN+rVV10's value. RPBE, without dispersion, has the same sign as r²SCAN+rVV10."}, {"quantity": "largest rise to a saddle on the path itself, between the two states that give it in r²SCAN+rVV10", "definition": "The energy of saddle 2 less that of intermediate 1. It's the path's largest rise from a minimum to a later saddle.", "eV": {"r²SCAN+rVV10": 1.65, "optB88-vdW": 1.6, "rev-vdW-DF2": 1.55, "RPBE": 1.56}, "agreement": "The slab's 3 methods with dispersion span 0.10 eV, or 6% of r²SCAN+rVV10's value."}, {"quantity": "reaction energy with all the products on the surface, from the reactants apart", "eV": {"r²SCAN+rVV10": -0.74, "optB88-vdW": -0.68, "rev-vdW-DF2": -0.64, "RPBE": -0.6}, "agreement": "The slab's 3 methods with dispersion agree on the sign, and span 0.10 eV, or 14% of r²SCAN+rVV10's value. RPBE, without dispersion, has the same sign as r²SCAN+rVV10."}, {"quantity": "reaction energy with the by-product in the gas, from the reactants apart", "eV": {"r²SCAN+rVV10": 0.08, "optB88-vdW": 0.12, "rev-vdW-DF2": 0.05, "RPBE": -1.22}, "agreement": "The slab's 3 methods with dispersion agree on the sign, and span 0.07 eV, about a value near zero. RPBE, without dispersion, has the opposite sign to r²SCAN+rVV10."}, {"quantity": "desorption energy of the by-product, which includes the surface's relaxation afterwards, with no barrier searched for", "eV": {"r²SCAN+rVV10": 0.82, "optB88-vdW": 0.8, "rev-vdW-DF2": 0.69, "RPBE": -0.62}, "agreement": "The slab's 3 methods with dispersion agree on the sign, and span 0.13 eV, or 16% of r²SCAN+rVV10's value. RPBE, without dispersion, has the opposite sign to r²SCAN+rVV10."}], "notes": ["Where two minima follow each other on the path, the saddle between them wasn't located. They can differ in conformation or in bonding."], "states": [{"state": "the path's start", "is": "a minimum", "energy_eV": -0.1, "lengths_Å": {"H150–C101": 5.63, "H149–H150": 0.75, "H149–Mo69": 3.95, "C101–Mo86": 2.27, "C101–Mo87": 2.48, "N102–Mo68": 2.28}, "bonded_neighbours_Å": {"Mo68": "N102 2.28, 10 Mo at 2.64 to 3.17", "Mo69": "10 Mo at 2.63 to 3.15", "Mo86": "C101 2.27, 10 Mo at 2.65 to 3.20", "Mo87": "H105 2.09, C101 2.48, 10 Mo at 2.64 to 3.19", "C101": "H106 1.11, H105 1.13, N102 1.50, Mo86 2.27, Mo87 2.48", "N102": "C104 1.46, C103 1.47, C101 1.50, Mo68 2.28", "H149": "H150 0.75", "H150": "H149 0.75"}, "bader_charges_e": {"Mo68": 0.23, "Mo69": -0.04, "Mo86": 0.2, "Mo87": 0.08, "C101": -0.12, "N102": -1.07, "H149": 0.02, "H150": -0.04, "sum over the atoms from the gas": -0.02}, "work_function_eV": 2.34, "dipole_e_Å": 2.14}, {"state": "saddle 1", "is": "a saddle", "energy_eV": 0.11, "lengths_Å": {"H150–C101": 5.48, "H149–H150": 0.77, "H149–Mo69": 3.0, "C101–Mo86": 2.27, "C101–Mo87": 2.48, "N102–Mo68": 2.28}, "angles_deg": {"H149–H150–C101": 62, "Mo86–C101–H150": 134, "Mo87–C101–H150": 70}, "imaginary_wavenumber_per_cm": 378, "bonded_neighbours_Å": {"Mo68": "N102 2.28, 10 Mo at 2.65 to 3.17", "Mo69": "10 Mo at 2.61 to 3.18", "Mo86": "C101 2.27, 10 Mo at 2.65 to 3.20", "Mo87": "H105 2.10, C101 2.48, 10 Mo at 2.64 to 3.18", "C101": "H106 1.11, H105 1.13, N102 1.50, Mo86 2.27, Mo87 2.48", "N102": "C104 1.46, C103 1.47, C101 1.50, Mo68 2.28", "H149": "H150 0.77", "H150": "H149 0.77"}, "bader_charges_e": {"Mo68": 0.23, "Mo69": -0.03, "Mo86": 0.2, "Mo87": 0.08, "C101": -0.12, "N102": -1.07, "H149": -0.02, "H150": -0.07}, "work_function_eV": 2.3, "dipole_e_Å": 2.17}, {"state": "intermediate 1", "is": "a minimum", "energy_eV": -1.58, "lengths_Å": {"H150–C101": 7.27, "H149–H150": 2.79, "H149–Mo69": 1.91, "C101–Mo86": 2.27, "C101–Mo87": 2.48, "N102–Mo68": 2.28}, "bonded_neighbours_Å": {"Mo68": "N102 2.28, 10 Mo at 2.63 to 3.18", "Mo69": "H149 1.91, 10 Mo at 2.64 to 3.16", "Mo86": "C101 2.27, 10 Mo at 2.65 to 3.21", "Mo87": "H105 2.09, C101 2.48, 10 Mo at 2.64 to 3.19", "C101": "H106 1.11, H105 1.13, N102 1.50, Mo86 2.27, Mo87 2.48", "N102": "C104 1.46, C103 1.47, C101 1.50, Mo68 2.28", "H149": "Mo69 1.91, Mo73 2.05, Mo70 2.05", "H150": "Mo73 1.93, Mo78 2.01, Mo74 2.03"}, "bader_charges_e": {"Mo68": 0.23, "Mo69": 0.14, "Mo86": 0.2, "Mo87": 0.08, "C101": -0.12, "N102": -1.07, "H149": -0.51, "H150": -0.49}, "work_function_eV": 2.31, "dipole_e_Å": 2.16, "other_bonds_since_the_reactants": "Mo70–H149, Mo73–H149, Mo73–H150, Mo74–H150 and Mo78–H150 formed"}, {"state": "intermediate 2", "is": "a minimum", "energy_eV": -1.54, "lengths_Å": {"H150–C101": 3.09, "H149–H150": 2.74, "H149–Mo69": 1.92, "C101–Mo86": 2.25, "C101–Mo87": 2.53, "N102–Mo68": 2.29}, "other_bonds_since_the_reactants": "Mo67–H150, Mo69–H150, Mo70–H149, Mo73–H149 and Mo87–H150 formed"}, {"state": "saddle 2", "is": "a saddle", "energy_eV": 0.07, "lengths_Å": {"H150–C101": 1.32, "H149–H150": 3.64, "H149–Mo69": 1.92, "C101–Mo86": 2.5, "C101–Mo87": 2.49, "N102–Mo68": 2.35}, "angles_deg": {"H149–H150–C101": 138, "Mo86–C101–H150": 110, "Mo87–C101–H150": 45}, "imaginary_wavenumber_per_cm": 722, "bonded_neighbours_Å": {"Mo68": "N102 2.35, 10 Mo at 2.63 to 3.16", "Mo69": "H149 1.92, 10 Mo at 2.65 to 3.17", "Mo86": "H106 1.89, C101 2.50, 10 Mo at 2.65 to 3.21", "Mo87": "H150 1.82, C101 2.49, 10 Mo at 2.64 to 3.21", "C101": "H105 1.11, H106 1.19, H150 1.32, N102 1.50, Mo87 2.49, Mo86 2.50", "N102": "C104 1.47, C103 1.47, C101 1.50, Mo68 2.35", "H149": "Mo69 1.92, Mo70 2.05, Mo73 2.07", "H150": "C101 1.32, Mo87 1.82"}, "bader_charges_e": {"Mo68": 0.19, "Mo69": 0.17, "Mo86": 0.08, "Mo87": 0.1, "C101": 0.05, "N102": -1.05, "H149": -0.52, "H150": -0.1}, "work_function_eV": 2.3, "dipole_e_Å": 2.17, "other_bonds_since_the_reactants": "Mo70–H149, Mo73–H149 and Mo86–H106 formed, and Mo87–H105 parted"}, {"state": "the path's end", "is": "a minimum", "energy_eV": -0.74, "lengths_Å": {"H150–C101": 1.09, "H149–H150": 5.07, "H149–Mo69": 1.93, "C101–Mo86": 3.22, "C101–Mo87": 3.94, "N102–Mo68": 2.46}, "bonded_neighbours_Å": {"Mo68": "N102 2.46, 10 Mo at 2.66 to 3.20", "Mo69": "H149 1.93, 10 Mo at 2.65 to 3.17", "Mo86": "10 Mo at 2.61 to 3.20", "Mo87": "10 Mo at 2.61 to 3.19", "C101": "H106 1.09, H150 1.09, H105 1.10, N102 1.47", "N102": "C101 1.47, C104 1.47, C103 1.47, Mo68 2.46", "H149": "Mo69 1.93, Mo70 2.04, Mo73 2.07", "H150": "C101 1.09"}, "bader_charges_e": {"Mo68": 0.14, "Mo69": 0.12, "Mo86": -0.05, "Mo87": -0.1, "C101": 0.3, "N102": -1.05, "H149": -0.52, "H150": 0.01}, "work_function_eV": 2.28, "dipole_e_Å": 2.19, "other_bonds_since_the_reactants": "Mo70–H149 and Mo73–H149 formed, and Mo87–H105 parted"}, {"state": "the surface after the step", "is": "a minimum", "lengths_Å": {"H149–Mo69": 1.93}, "bonded_neighbours_Å": {"Mo68": "10 Mo at 2.67 to 3.16", "Mo69": "H149 1.93, 10 Mo at 2.65 to 3.16", "Mo86": "10 Mo at 2.63 to 3.17", "Mo87": "10 Mo at 2.65 to 3.16", "H149": "Mo69 1.93, Mo70 2.03, Mo73 2.06"}, "bader_charges_e": {"Mo68": -0.11, "Mo69": 0.11, "Mo86": -0.08, "Mo87": -0.09, "H149": -0.52}, "work_function_eV": 2.61, "dipole_e_Å": 1.92, "other_bonds_since_the_reactants": "Mo70–H149 and Mo73–H149 formed"}, {"state": "the leaving gas", "is": "a molecule of C₃H₉N", "lengths_Å": {"H150–C101": 1.11}, "bonded_neighbours_Å": {"C101": "H106 1.09, H105 1.09, H150 1.11, N102 1.45", "N102": "C101 1.45, C104 1.45, C103 1.45", "H150": "C101 1.11"}, "bader_charges_e": {"C101": 0.39, "N102": -1.04, "H150": -0.04}, "homo_lumo_gap_eV": {"r²SCAN+rVV10": 4.95}}], "vibrations_at_its_top": {"method": "r²SCAN+rVV10, harmonic, with imaginary wavenumbers written as negative", "moving_atoms": "C3H12N", "zero_point_energy_less_the_reactants_eV": 0.06, "wavenumbers_per_cm": [3806, 3095, 3090, 3026, 2995, 2926, 2916, 2903, 2660, 2612, 2609, 1479, 1464, 1459, 1443, 1431, 1403, 1386, 1267, 1240, 1203, 1162, 1139, 1126, 1105, 1080, 1023, 996, 962, 954, 796, 669, 573, 504, 458, 454, 405, 351, 307, 293, 271, 249, 232, 203, 166, 113, 71, -386]}, "positions_Å": {"saddle 1": "Mo68 4.15 11.30 12.69; Mo69 3.78 8.61 12.55; Mo86 6.89 11.83 12.62; Mo87 6.43 9.16 12.62; C101 6.12 10.77 14.48; N102 4.70 11.05 14.89; C103 4.12 9.96 15.68; C104 4.62 12.29 15.67; H105 6.24 9.66 14.65; H106 6.81 11.20 15.22; H107 3.06 10.16 15.87; H108 4.66 9.85 16.63; H109 4.19 9.02 15.13; H110 5.12 13.08 15.12; H111 5.11 12.15 16.65; H112 3.57 12.56 15.81; H149 2.80 6.82 14.74; H150 3.01 6.32 15.30", "the surface after the step": "Mo68 4.18 11.33 12.61; Mo69 3.83 8.65 12.61; Mo70 3.41 5.97 12.58; Mo73 1.14 8.03 12.61; Mo86 6.86 11.83 12.57; Mo87 6.47 9.15 12.59; H149 2.77 7.51 13.75"}, "notes_on_the_results": {"doubts": ["At saddle 1 none of the step's own bonds is clearly forming or breaking: each is either well beyond a bond's length or little changed by the unstable mode, in which H150 moves most. So it's either a very loose saddle or that of another motion on the way, such as a group's turning. Values that rest on it are this path's, and a better path may lie lower."]}}], "rates": {"about": "Rates are by transition-state theory, from each named method's energies on r²SCAN+rVV10's structures, with a value for each temperature. The spread is the range of the methods' logarithms. rev-vdW-DF2 and optB88-vdW are close kin, so their agreement shows little. Gases are ideal, with their translation, rigid rotation, symmetry number and spin. Calculated vibrations are r²SCAN+rVV10's harmonic ones, of the whole molecule and of the surface's light atoms that it engages. A small imaginary one counts as real, and any under 50 cm⁻¹ is raised to that. Every site is taken to cover 0.2 nm², to match the calculated one, to ignore its neighbours and to trap each molecule that strikes it while it's empty. Desorption follows from that by detailed balance. “At once” marks a constant over kT/h, about 10¹³ s⁻¹, where this theory fails and no spread is given. A reaction's rate is how fast an unreacted site is converted for good, if that were its only reaction. A layer's group that leaves as a molecule counts as lost only once it's in the gas. The rate includes the wait for a molecule, so it can't exceed the collisions, and methods that all reach that limit may still differ on the barrier. Tunnelling, other conformers and a weakly bound molecule's free gliding are left out, so the spread isn't the whole error. These are single steps on an ideal face, and not rates of growth.", "celsius": [150, 250, 350, 450], "gas_pressure_Pa": 10, "log10_collisions_with_a_site_per_second": [5.3, 5.2, 5.2, 5.1], "the_whole_molecule": {"vibrations": "calculated", "entropy_of_adsorption_J_per_mol_K_at_250_C_and_1_bar": -76, "desorption": {"log10_prefactor_per_second_at_250_C": 13.0, "arrhenius_activation_energy_eV_at_250_C": {"r²SCAN+rVV10": 0.01, "rev-vdW-DF2": 0.02, "optB88-vdW": 0.04}, "log10_rate_constant_per_second": {"r²SCAN+rVV10": [12.8, 12.8, 12.8, 12.8], "rev-vdW-DF2": [12.8, 12.8, 12.8, 12.8], "optB88-vdW": [12.4, 12.5, 12.6, 12.6], "spread": [0.4, 0.3, 0.2, 0.2]}}, "log10_share_of_sites_taken_if_it_did_not_react": {"r²SCAN+rVV10": [-7.5, -7.6, -7.7, -7.7], "rev-vdW-DF2": [-7.5, -7.6, -7.7, -7.7], "optB88-vdW": [-7.2, -7.3, -7.4, -7.5], "spread": [0.3, 0.3, 0.3, 0.2]}}, "reactions": [{"equation": "C₃H₈N* + H₂ → NMe₃ + H*", "note": "Its path passes through a minimum at -1.58 eV in r²SCAN+rVV10, and its rate includes the wait there, with another state's vibrations standing in for that minimum's.", "vibrations": "calculated", "over_its_transition_state_from_the_bound_molecule": {"log10_prefactor_per_second_at_250_C": 11.6, "arrhenius_activation_energy_eV_at_250_C": {"r²SCAN+rVV10": 0.2, "rev-vdW-DF2": 0.25, "optB88-vdW": 0.39}, "log10_rate_constant_per_second": {"r²SCAN+rVV10": [9.3, 9.7, 10.0, 10.3], "rev-vdW-DF2": [8.6, 9.2, 9.6, 9.9], "optB88-vdW": [7.0, 7.9, 8.5, 8.9], "spread": [2.3, 1.8, 1.5, 1.4]}}, "log10_reverse_rate_constant_per_second": {"r²SCAN+rVV10": [5.0, 6.6, 7.8, 8.6], "rev-vdW-DF2": [5.6, 7.1, 8.2, 9.0], "optB88-vdW": [3.8, 5.6, 7.0, 7.9], "spread": [1.8, 1.5, 1.2, 1.1]}, "desorption_of_its_by_product": {"log10_prefactor_per_second_at_250_C": 17.2, "arrhenius_activation_energy_eV_at_250_C": {"r²SCAN+rVV10": 0.73, "rev-vdW-DF2": 0.59, "optB88-vdW": 0.71}, "log10_rate_constant_per_second": {"r²SCAN+rVV10": [8.4, 10.1, 11.2, 12.0], "rev-vdW-DF2": [10.1, 11.4, 12.3, 13.0], "optB88-vdW": [8.7, 10.3, 11.4, 12.2], "spread": [1.7, 1.3, 1.1, 1.0]}}, "log10_chance_that_a_colliding_molecule_reacts_before_it_leaves": {"r²SCAN+rVV10": [-3.5, -3.1, -2.8, -2.6], "rev-vdW-DF2": [-4.1, -3.6, -3.2, -3.0], "optB88-vdW": [-5.4, -4.6, -4.1, -3.7], "spread": [1.9, 1.5, 1.3, 1.1]}, "log10_rate_per_site_per_second": {"r²SCAN+rVV10": [-6.9, -3.0, -0.4, 1.4], "rev-vdW-DF2": [-5.6, -1.9, 0.5, 2.0], "optB88-vdW": [-6.1, -2.3, 0.2, 1.4], "spread": [1.3, 1.1, 0.9, 0.6]}}]}, "notes_on_the_results": {"doubts": ["The layer is crowded, in that its weakest molecule gains 0.7 eV less than a lone one in r²SCAN+rVV10. Any one molecule's loss can relieve that, so a fast loss may only thin the layer."]}, "run_times": ["r²SCAN+rVV10 relaxation, with the learned potential PET-MAD choosing the steps, 9 runs (137 to 150 atoms): 196 to 848 s each on 16 vCPUs (AMD EPYC, Intel Xeon).", "r²SCAN+rVV10 single point, with a search for lower electronic states, 18 runs (137 to 150 atoms): 831 to 4,502 s each on 16 vCPUs (AMD EPYC, Intel Xeon).", "r²SCAN+rVV10 relaxation of a molecule in the DFT code, with the learned potential PET-MAD choosing the steps, 3 runs (2 to 13 atoms): 15 to 24 s each on 8 vCPUs (AMD EPYC, Intel Xeon).", "r²SCAN+rVV10 single point of a molecule in the DFT code, with a search for lower electronic states, 3 runs (2 to 13 atoms): 15 to 31 s each on 8 vCPUs (AMD EPYC).", "search for the step's paths with the learned potential PET-MAD and D3(BJ) (150 atoms): 4,187 s on 32 vCPUs (AMD EPYC).", "r²SCAN+rVV10 search for saddles and their ends in the DFT code, with the learned potential PET-MAD choosing the steps, 4 runs (150 atoms): 2,740 to 18,934 s each on 16 vCPUs (AMD EPYC, Intel Xeon).", "anneals by molecular dynamics, and relaxations with a learned potential, and not DFT, 2 runs (137 atoms): 51 to 53 s each on one shared H100.", "rev-vdW-DF2 single point of a molecule in the DFT code, with a search for lower electronic states, 3 runs (2 to 13 atoms): 9 to 21 s each on 8 vCPUs (AMD EPYC, Intel Xeon).", "optB88-vdW single point of a molecule in the DFT code, with a search for lower electronic states, 3 runs (2 to 13 atoms): 10 to 21 s each on 8 vCPUs (AMD EPYC, Intel Xeon).", "RPBE single point of a molecule in the DFT code, with a search for lower electronic states, 3 runs (2 to 13 atoms): 5 to 14 s each on 8 vCPUs (AMD EPYC, Intel Xeon).", "rev-vdW-DF2 single point, with a search for lower electronic states, 2 runs (148 to 150 atoms): 652 to 863 s each on 16 vCPUs (Intel Xeon).", "optB88-vdW single point, with a search for lower electronic states, 2 runs (148 to 150 atoms): 547 to 859 s each on 16 vCPUs (AMD EPYC, Intel Xeon).", "RPBE single point, with a search for lower electronic states, 2 runs (148 to 150 atoms): 999 to 1,594 s each on 16 vCPUs (Intel Xeon).", "rev-vdW-DF2 single points on 4 structures in the DFT code, with a search for lower electronic states (150 atoms): 1,794 s on 16 vCPUs (AMD EPYC).", "optB88-vdW single points on 4 structures in the DFT code, with a search for lower electronic states (150 atoms): 3,439 s on 16 vCPUs (Intel Xeon).", "RPBE single points on 4 structures in the DFT code, with a search for lower electronic states (150 atoms): 3,684 s on 16 vCPUs (Intel Xeon).", "rev-vdW-DF2 single points on 6 structures in the DFT code, with a search for lower electronic states (150 atoms): 5,176 s on 16 vCPUs (Intel Xeon).", "optB88-vdW single points on 6 structures in the DFT code, with a search for lower electronic states (150 atoms): 3,224 s on 16 vCPUs (AMD EPYC).", "RPBE single points on 6 structures in the DFT code, with a search for lower electronic states (150 atoms): 3,502 s on 16 vCPUs (Intel Xeon).", "r²SCAN+rVV10 force constants by finite differences in the DFT code, 10 runs (137 to 150 atoms): 509 to 4,197 s each on 16 vCPUs (AMD EPYC, Intel Xeon).", "r²SCAN+rVV10 force constants by finite differences in the DFT code, 2 runs (2 to 13 atoms): 29 to 334 s each on 8 vCPUs (AMD EPYC)."]}